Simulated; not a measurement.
{"formula": "Mo2NiPt8", "space_group": "C2/m", "property": "relaxed structure and formation energy", "method": {"name": "r²SCAN", "program": "our DFT code", "known_error": "On magnetic metals in our tests, it missed measured formation enthalpies by 0.08 eV per atom and volumes by 2% on average. Its competing phases and elements may have used any of our builds. Put on one zero, their energies agreed within 0.13 meV per atom in nine of ten, but about one magnetic run in fifty ended in another state."}, "notes": ["A learned potential took the relaxation's first steps, and DFT finished it. No distortion of lower symmetry was looked for, except any that an order of spins or orbitals brings, so the crystal may be unstable against one.", "The values with spin–orbit coupling rest on a further run, with no atom moved and the spins started along c. All the others leave it out. In our tests on six compounds, our DFT code and VASP differed by 0.01 eV per atom on average in the coupling's effect on the formation energy.", "The hull is built from a list of measured and predicted phases of these elements, in the same method. Most of those were relaxed by a learned potential and then loosely by DFT, which in a few left the potential's cell as it was.", "In our tests the cohesive energies of 22 transition metals missed by 0.4 eV per atom on average, and a compound carries its elements' errors in proportion.", "The states at the Fermi level are averaged over about 0.1 eV.", "A label such as Pt1 counts that element's sites, in the structure's order.", "The formation energy is relative to bcc Mo, ferromagnetic fcc Ni and fcc Pt.", "Our list of phases has no other structure of this formula, so none was compared.", "r²SCAN can give a metal moments that are too large, or that the real one lacks, and can choose the wrong order."], "values": {"formation_energy_eV_per_atom": -0.216, "energy_above_hull_meV_per_atom": 51, "cohesive_energy_eV_per_atom": 5.79, "band_gap_eV": 0.0, "states_at_fermi_level_per_eV_per_atom": 0.89, "unenhanced_sommerfeld_coefficient_mJ_per_K2_per_mol_of_atoms": 2.1, "density_g_per_cm3": 18.33, "volume_Å3_per_atom": 14.91, "magnetic_order": "ferromagnetic", "kind_of_order_is_decided_in_this_method": true, "net_moment_μB_per_formula_unit": 1.05, "formation_energy_with_spin_orbit_eV_per_atom": -0.205, "band_gap_with_spin_orbit_eV": 0.0, "states_at_fermi_level_with_spin_orbit_per_eV_per_atom": 0.86, "dimensions_of_bonding": 3, "is_polar": false, "nearest_neighbours_Å": {"Mo–Pt": 2.7, "Ni–Pt": 2.72}, "neighbours": {"Mo": "10 Pt at 2.70 to 2.80 Å and 2 Mo at 2.73 Å [cuboctahedron]", "Ni": "12 Pt at 2.72 to 2.81 Å [cuboctahedron]", "Pt1": "3 Mo (1 at 2.70 and 2 at 2.74 Å), 8 Pt at 2.71 to 2.85 Å and 1 Ni at 2.79 Å [cuboctahedron]", "Pt2": "1 Ni at 2.72 Å, 8 Pt at 2.73 to 2.82 Å and 3 Mo (1 at 2.75 and 2 at 2.80 Å) [cuboctahedron]", "Pt3": "3 Mo (1 at 2.71 and 2 at 2.73 Å), 7 Pt at 2.71 to 2.80 Å and 2 Ni at 2.81 Å [cuboctahedron]", "Pt4": "2 Ni at 2.74 Å, 9 Pt at 2.74 to 2.86 Å and 1 Mo at 2.76 Å [cuboctahedron]"}, "shortest_distances_of_other_pairs_Å": {"Ni–Ni": 3.89, "Mo–Ni": 3.94}, "lowest_mixture_of_other_formulas": [{"formula": "MoPt4", "space_group": "I4/m", "share_of_atoms": 0.682, "formation_energy_eV_per_atom": -0.279, "structure_is_by_analogy": true}, {"formula": "NiPt", "space_group": "P4/mmm", "share_of_atoms": 0.182, "formation_energy_eV_per_atom": -0.132, "structure_is_from": "the Materials Project"}, {"formula": "MoPt2", "space_group": "Immm", "share_of_atoms": 0.136, "formation_energy_eV_per_atom": -0.387, "structure_is_from": "the Materials Project"}], "energy_above_that_mixture_meV_per_atom": 51}, "structure": {"cell": {"a": 14.099, "b": 3.888, "c": 6.184, "beta": 104.57}, "sites": [["Mo", "4i", 0.2725, 0, 0.3656], ["Ni", "2a", 0, 0, 0], ["Pt", "4i", 0.0941, 0, 0.4537], ["Pt", "4i", 0.1804, 0, 0.917], ["Pt", "4i", 0.3606, 0, 0.809], ["Pt", "4i", 0.4528, 0, 0.2661]], "relaxed_in": "r²SCAN", "before_relaxation": {"source": "a calculated one from the Alexandria database", "space_group": "C2/m", "cell": {"a": 14.224, "b": 3.916, "c": 6.233, "beta": 104.69}, "sites": [["Mo", "4i", 0.2729, 0, 0.3642], ["Ni", "2a", 0, 0, 0], ["Pt", "4i", 0.0943, 0, 0.4541], ["Pt", "4i", 0.1812, 0, 0.9157], ["Pt", "4i", 0.3609, 0, 0.809], ["Pt", "4i", 0.4528, 0, 0.2657]]}}, "run_times": {"relaxation_and_ground_state": ["The learned potential PET-OMat, first guess at the structure, which DFT may not use (11 atoms): 13 s on 4 vCPUs (Intel Xeon).", "Our DFT code, r²SCAN single point, 2 runs (11 atoms): 23 s (315 k-points, light settings) and 38 s (72 k-points, spin-polarised) on 4 vCPUs (Intel Xeon).", "Our DFT code, r²SCAN single point, 16 runs (spin-polarised): from 10 s (11 atoms, 315 k-points, light settings) to 2.5 min (22 atoms, 192 k-points, light settings) on 16 vCPUs, summing to 14 min.", "Our DFT code, r²SCAN relaxation, 3 runs (spin-polarised): from 30 s (11 atoms, 225 k-points, 5 steps) to 3.4 min (44 atoms, 160 k-points, 5 steps) on 16 vCPUs, summing to 5.0 min.", "Our DFT code, r²SCAN single point with band energies (11 atoms, 640 k-points, bands at 372 k-points, spin-polarised): 65 s on 16 vCPUs (AMD EPYC).", "Our DFT code, r²SCAN single point with density of states (11 atoms, 135 k-points, 1,080-point k-mesh for the density of states, spin-polarised): 45 s on 16 vCPUs (Intel Xeon).", "Our DFT code, r²SCAN+SOC single point with density of states (11 atoms, 135 k-points, 1,080-point k-mesh for the density of states): 67 s on 16 vCPUs (AMD EPYC).", "Together these used 5.9 vCPU-hours."]}}